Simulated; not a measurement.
{"formula": "LiNiPtO4", "space_group": "Imma", "property": "electric field gradients and quadrupole couplings", "method": {"name": "r²SCAN+U (U = 2.4 eV on Ni)", "program": "our DFT code", "known_error": "In our tests on 74 crystals, none a known magnet or with a U, 83 quadrupole couplings lay typically 10% from the measured ones, but small ones can be far off, and in four salts with nearly degenerate d orbitals Fe's Mössbauer splittings were mostly 1.6 to 3 times too large."}, "notes": ["The gradients are for atoms at rest. Vzz is the tensor's principal value of largest size. A coupling is the size of eQVzz/h, for the isotope's tabulated quadrupole moment Q (Stone, IAEA, INDC(NDS)-0833, 2021). A site's number counts its element's sites in the structure's order.", "Spin–orbit coupling is left out, which can move the gradients at and beside Pt. In our tests it moved some heavy elements' by next to nothing, and Bi's in Bi₂Se₃ by over half.", "The gradient at Ni is less sure than the known error says. In our repeats of gradients over 0.3 × 10²¹ V/m² that passed our other checks, our DFT code's and VASP's sizes differed by over a quarter at 17 of 48 sites of Ni and 12 of 44 of Ir, against 4% of all others.", "The gradients are those of the magnetic state, whose order, uneven filling of the orbitals or slight distortion can give a site a gradient or an asymmetry that the structure's symmetry forbids. Where it makes a site's atoms differ, the largest is given. An NQR line leaves out the hyperfine field of that order, which would split it.", "The remaining notes are on the crystal's structure and ground state.", "In our tests on oxides, the gap in r²SCAN with a U missed measured ones by 0.5 eV on average, and was about as often too wide as too narrow.", "r²SCAN+U can choose the wrong magnetic order, or give one to a crystal that really has none."], "caution": "The crystal's structure or ground state is in some doubt; see the notes after the results.", "structure": {"cell": {"a": 5.666, "b": 6.096, "c": 8.559}, "sites": [["Li", "4e", 0, 0.25, 0.6373], ["Ni", "4c", 0.25, 0.25, 0.25], ["Pt", "4a", 0, 0, 0], ["O", "8h", 0, 0.0385, 0.2319], ["O", "8i", 0.2328, 0.25, 0.0044]], "relaxed_in": "r²SCAN+U (U = 2.4 eV on Ni)", "starting_structure": "a calculated one from the Alexandria database"}, "values": {"sites": {"Li": {"Vzz_1e21_V_per_m2": -0.054, "asymmetry": 0.77, "Vzz_axis": "along a", "isotope": "7Li", "quadrupole_coupling_size_MHz": 0.052, "highest_NQR_line_MHz": 0.029}, "Ni": {"Vzz_1e21_V_per_m2": -4.96, "asymmetry": 0.33, "isotope": "61Ni", "quadrupole_coupling_size_MHz": 19.4, "highest_NQR_line_MHz": 9.89}, "Pt": {"Vzz_1e21_V_per_m2": null}, "O1": {"Vzz_1e21_V_per_m2": 4.79, "asymmetry": 0.75, "isotope": "17O", "quadrupole_coupling_size_MHz": 2.97, "highest_NQR_line_MHz": 0.818}, "O2": {"Vzz_1e21_V_per_m2": -9.88, "asymmetry": 0.63, "isotope": "17O", "quadrupole_coupling_size_MHz": 6.12, "highest_NQR_line_MHz": 1.72}}}, "ground_state": {"method": "r²SCAN+U", "program": "our DFT code", "energy_above_hull_meV_per_atom": 0, "magnetic_order": "antiferromagnetic", "kind_of_order_is_decided_in_this_method": false}, "notes_on_the_results": {"notes": ["In 10²¹ V/m², Vzz comes out as +5.28 (asymmetry 0.51) at Pt. That isn't given as a value, since it's what is left of large parts that cancel, on which our codes have disagreed.", "The remaining notes are on the crystal's structure and ground state.", "The magnetic order is undecided, since the lowest states are too close to rank with confidence.", "The gap depends on the order: in r²SCAN+U and on the same k-points, another state, with a net moment of 1.0 μB per formula unit, has a gap that is 0.06 eV narrower.", "The electrons with a U may settle in several states, and this is the lowest that a search found in this cell."]}, "run_times": {"this_property": ["Our DFT code, r²SCAN+U single point with electric field gradients (28 atoms, 144 k-points, spin-polarised): 54 s on 16 vCPUs (Intel Xeon)."]}}